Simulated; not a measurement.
{"formula": "Sr2Rh2As2N", "space_group": "C2/m", "property": "orbital make-up of the electronic states", "method": {"name": "r²SCAN, with Löwdin's projections of the states", "program": "our DFT code", "known_error": "In our tests on 61 crystals, our DFT code and VASP agreed within 0.05 eV on a centre and 1 point on a share nine times in ten, but another choice of orbitals often changes a share by 10 to 60% of itself, and typically moves a centre by 0.1 eV, or by 0.3 for an early metal's d and 0.7 for a metal's p."}, "notes": ["Our DFT code projects the states on free atoms' orbitals, made orthogonal by Löwdin's method, and our own script averages over energy, so counts and shares are approximate.", "A shell's centre is the mean energy of the middle 80% of its filled states, over all its element's atoms, and its marks are the means around their 10% and 90% points. Its count includes its share of the bonds, so a formally empty shell has one too.", "What a shell has below the lowest energy that is counted, as in the 2s bands of N, O and F, is left out, so its count can be short.", "Energies are from the Fermi level, and states are counted down to −12 eV, or −17 for As 4s. A shell may have gaps between its marks, so its centre is a mean and needn't be a level. Weight in a distant band can pull a mark far out, and the centre too.", "Densities of states are of both spins, and are converged to about 5%, except beside narrow peaks and in dips. Those at the Fermi level are averaged over about 0.1 eV, so beside a steep edge they take in its tail.", "The rest of the states lies in shells that aren't named, such as most elements' outer s, or in no orbital, as between the atoms. Most metals' empty p shells aren't projected on, so their neighbours' counts and shares take in part of that weight.", "The empty d shell of Sr is projected on for the shares, and not for the counts.", "The d shell of Sr is wide enough to take in part of the neighbours' states, so its weight at the Fermi level can be too high."], "values": {"filled_shells": {"Rh 4d": {"electrons_per_atom": 8.2, "centre_eV": -3.37, "lower_mark_eV": -5.6, "upper_mark_eV": -0.9}, "As 4s": {"electrons_per_atom": 1.7, "centre_eV": -11.76, "lower_mark_eV": -12.2, "upper_mark_eV": -7.7}, "As 4p": {"electrons_per_atom": 3.9, "centre_eV": -3.74, "lower_mark_eV": -5.4, "upper_mark_eV": -1.0}, "N 2p": {"electrons_per_atom": 4.3, "centre_eV": -4.16, "lower_mark_eV": -6.1, "upper_mark_eV": -0.7}}, "states_at_the_fermi_level_per_eV_per_atom": 0.71, "mean_states_per_eV_per_atom_in_ranges_from_the_fermi_level": {"−1.5 to 0 eV": 0.49, "−0.3 to 0 eV": 0.58, "0 to 0.3 eV": 0.71, "0 to 1.5 eV": 0.58}, "shares_at_the_fermi_level_percent": {"Rh 4d": 48, "As 4p": 20, "N 2p": 16, "Sr 4d": 11, "As 4s": 1, "the rest": 5}, "states_at_the_fermi_level_per_eV_per_atom_of_its_element": {"Sr 4d": 0.27, "Rh 4d": 1.18, "As 4s": 0.026, "As 4p": 0.49, "N 2p": 0.77}}, "structure": {"cell": {"a": 11.742, "b": 3.982, "c": 7.182, "beta": 123.9}, "sites": [["Sr", "4i", 0.4436, 0, 0.7088], ["Rh", "4i", 0.1882, 0, 0.0707], ["As", "4i", 0.182, 0, 0.7232], ["N", "2a", 0, 0, 0]], "relaxed_in": "r²SCAN", "starting_structure": "a calculated one from the Alexandria database"}, "ground_state": {"method": "r²SCAN", "program": "our DFT code", "energy_above_hull_meV_per_atom": 81, "magnetic_order": "none"}, "notes_on_the_results": {"notes": ["Within 1.5 eV of the Fermi level the density of states, per eV and atom and averaged over about 0.1 eV, is highest (0.76) at +0.10 eV. It stays above half of that from −1.08 to +1.38 eV. Within 1.5 eV of the Fermi level it is lowest (0.31) at the upper end of that range."]}, "run_times": {"this_property": ["Our DFT code, r²SCAN single point with density of states, 2 runs (7 atoms, 10×10×10 k-mesh, 19×19×19 k-mesh for the density of states): 62 to 81 s each on 16 vCPUs (AMD EPYC).", "Of these, the runs added for the analysis of the shells (methods run: r²SCAN) used 17 vCPU-minutes.", "Of these, the runs added for the analysis of the Fermi level (methods run: r²SCAN) used 22 vCPU-minutes.", "A calculation may also rest on runs that weren't added for it."]}}